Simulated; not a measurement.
{"material": "amorphous Al₀.₆Nb₀.₄O₁.₉ on GaAs", "family": "amorphous insulators on silicon, germanium and other cubic channels", "design": {"channel": "GaAs", "host": "Al", "guest": "Nb", "share": 0.4, "nitrogen": 0}, "what": "one periodic stack of amorphous Al₀.₆Nb₀.₄O₁.₉ and GaAs(001), with two interfaces", "formula": "Al29Ga48Nb19As40O103", "method": "A stack is periodic, with two abrupt interfaces on GaAs(001), and has no native oxide, interlayer, hydrogen or fixed charge. Both of the channel's faces end in Ga. The insulator has just enough extra anions to take the electrons of the faces' cut bonds. The insulator was melted and quenched between the faces by the learned potential PET-MAD, with every mass set to 25 u, under restraints that keep the channel whole, its back bonds free of anions, the anions apart and the film unpolarised. Then r²SCAN relaxed it for up to about eight steps at one k-point, with the channel's inner planes held, and lined up the two sides by the potentials at their atoms. The insulator's edges are medians over 6 cells of the glass alone, which PET-MAD quenched and r²SCAN relaxed. They are from PBE0 with 1/ε∞ of exact exchange, in one snapshot of PET-MAD's zero-point and 300 K vibrations. The channel's edges are HSE06's at r²SCAN's lattice, with the valence edge raised as spin–orbit coupling raises r²SCAN's. The code is our DFT code, but for the channel's lattice and spin–orbit shift and the glass's ε∞, which are VASP's.", "check_against_measurements": {"summary": "This method failed its check, against internal photoemission from one group on 12 channels and photoemission from seven groups on silicon. Between channels, a change in the insulator's conduction edge over the channel's valence edge was 0.68 eV off (root mean square), where 0.5 was allowed and predicting no change gives 0.70. A change of insulator was 0.69 eV off for electrons, against 0.64, and 0.87 for holes, against 0.92. Without silica, both were about twice as far off as predicting no change. Against internal photoemission, the conduction edges of insulators other than silica lay 0.5 eV too low on silicon, on average, and 0.5 eV too high on germanium. Barriers for holes were 0.7 eV too high on average, and Al₂O₃'s and HfO₂'s on silicon 0.9 to 2.3 eV too high. Nine of the alloy channels weren't compared, SiGe among them. The channel's gap, which the barrier for electrons subtracts, is unchecked, as are the density, the permittivity and the bonds.", "properties": {}}, "caveats": ["The potential feels no long-range field, and it sets where the ions near the interface end up, and so the interface's dipole. Melting eight pairs again in r²SCAN moved their mean barriers by up to 0.7 eV, and the standard errors leave that out.", "A stack has a gap if r²SCAN gives it over 0.3 eV at its one k-point. The others are averaged in, and the mean is unsound if they are the majority.", "By our own rule, a cell is partly crystallised if its cations' strongest Bragg peak is over half a perfect crystal's. Glassy ones have 0.15 to 0.4 of it, and some lie between.", "The hybrid's gaps of these glasses can miss those of real films by about 2 eV either way. Silica's is 9.9 eV against a measured 8.9 (Afanas'ev and Stesmans, 2000)."], "against_photoemission": "This very pair wasn't compared. In the check's Al₂O₃ on GaAs, the insulator's conduction edge over the channel's valence edge is 0.12 eV below one group's measured value, and the barrier for holes is 1.19 eV above what follows from that group's gap of the insulator. This design may miss by another amount.", "this_stack": {"electron_barrier_ev": 1.565, "hole_barrier_ev": 3.489, "r2scan_gap_at_one_k_point_ev": 1.707}, "mean_of_all_stacks": {"electron_barrier_ev": 1.296, "hole_barrier_ev": 3.758, "percent_with_a_gap": 100.0}, "partly_crystallised": false, "strongest_bragg_peak_of_the_cations": 0.278, "mean_atom_of_the_channel_faces": {"bonds_to_insulator_anions": 1.938, "bonds_to_insulator_cations": 0.25, "bonds_along_the_face": 0.0, "share_with_under_four_bonds": 0.062}, "largest_force_left_ev_angstrom": 0.053, "quench_ps": 14.1, "structure_from_learned_potential": {"lattice_angstrom": [[11.336, 0.0, 0.0], [0.0, 11.336, 0.0], [0.0, 0.0, 33.267]], "sites_fractional": [["Ga", 0.0424, 0.037, 0.4371], ["Ga", 0.2356, 0.2435, 0.4126], ["Ga", 0.01, 0.5177, 0.4277], ["Ga", 0.2341, 0.7369, 0.4226], ["Ga", 0.5478, 0.056, 0.4161], ["Ga", 0.7464, 0.2533, 0.4244], ["Ga", 0.5407, 0.5185, 0.4251], ["Ga", 0.7402, 0.7542, 0.4298], ["As", 0.1152, 0.3854, 0.3804], ["As", 0.3814, 0.1291, 0.3777], ["As", 0.1211, 0.8837, 0.3867], ["As", 0.3814, 0.6229, 0.3859], ["As", 0.6325, 0.3802, 0.3794], ["As", 0.888, 0.1248, 0.3886], ["As", 0.6302, 0.8817, 0.3844], ["As", 0.8749, 0.6347, 0.3864], ["Ga", 0.9951, 0.2482, 0.3409], ["Ga", 0.2494, 0.9956, 0.3407], ["Ga", 0.0012, 0.7553, 0.3424], ["Ga", 0.2549, 0.5044, 0.3409], ["Ga", 0.5064, 0.2591, 0.3382], ["Ga", 0.762, 0.005, 0.3426], ["Ga", 0.4993, 0.7524, 0.3419], ["Ga", 0.7573, 0.506, 0.3406], ["As", 0.125, 0.125, 0.2982], ["As", 0.375, 0.375, 0.2982], ["As", 0.125, 0.625, 0.2982], ["As", 0.375, 0.875, 0.2982], ["As", 0.625, 0.125, 0.2982], ["As", 0.875, 0.375, 0.2982], ["As", 0.625, 0.625, 0.2982], ["As", 0.875, 0.875, 0.2982], ["Ga", 0.0, 0.0, 0.2556], ["Ga", 0.25, 0.25, 0.2556], ["Ga", 0.0, 0.5, 0.2556], ["Ga", 0.25, 0.75, 0.2556], ["Ga", 0.5, 0.0, 0.2556], ["Ga", 0.75, 0.25, 0.2556], ["Ga", 0.5, 0.5, 0.2556], ["Ga", 0.75, 0.75, 0.2556], ["As", 0.125, 0.375, 0.213], ["As", 0.375, 0.125, 0.213], ["As", 0.125, 0.875, 0.213], ["As", 0.375, 0.625, 0.213], ["As", 0.625, 0.375, 0.213], ["As", 0.875, 0.125, 0.213], ["As", 0.625, 0.875, 0.213], ["As", 0.875, 0.625, 0.213], ["Ga", 0.0, 0.25, 0.1704], ["Ga", 0.25, 0.0, 0.1704], ["Ga", 0.0, 0.75, 0.1704], ["Ga", 0.25, 0.5, 0.1704], ["Ga", 0.5, 0.25, 0.1704], ["Ga", 0.75, 0.0, 0.1704], ["Ga", 0.5, 0.75, 0.1704], ["Ga", 0.75, 0.5, 0.1704], ["As", 0.125, 0.125, 0.1278], ["As", 0.375, 0.375, 0.1278], ["As", 0.125, 0.625, 0.1278], ["As", 0.375, 0.875, 0.1278], ["As", 0.625, 0.125, 0.1278], ["As", 0.875, 0.375, 0.1278], ["As", 0.625, 0.625, 0.1278], ["As", 0.875, 0.875, 0.1278], ["Ga", 0.9966, 0.0014, 0.0857], ["Ga", 0.2555, 0.2466, 0.0855], ["Ga", 0.9949, 0.5021, 0.0865], ["Ga", 0.2516, 0.7552, 0.0842], ["Ga", 0.5029, 0.991, 0.0833], ["Ga", 0.7498, 0.2548, 0.0871], ["Ga", 0.4945, 0.5033, 0.0848], ["Ga", 0.7504, 0.7506, 0.0842], ["As", 0.13, 0.3827, 0.0474], ["As", 0.3708, 0.1118, 0.0417], ["As", 0.1126, 0.8726, 0.0429], ["As", 0.3847, 0.6406, 0.0398], ["As", 0.6166, 0.3675, 0.0471], ["As", 0.8753, 0.1348, 0.0437], ["As", 0.6323, 0.8708, 0.0378], ["As", 0.8584, 0.6096, 0.0424], ["Ga", 0.0149, 0.2517, 0.0057], ["Ga", 0.2177, 0.0167, 0.0004], ["Ga", 0.9948, 0.7209, 0.0042], ["Ga", 0.2264, 0.5351, 0.0078], ["Ga", 0.5151, 0.2251, 0.0041], ["Ga", 0.7385, 0.0296, 0.001], ["Ga", 0.5302, 0.7329, 0.988], ["Ga", 0.7104, 0.4939, 0.9986], ["O", 0.9488, 0.124, 0.5654], ["O", 0.0585, 0.6437, 0.8313], ["O", 0.4442, 0.0766, 0.92], ["O", 0.5459, 0.6639, 0.889], ["O", 0.1582, 0.9467, 0.5521], ["Nb", 0.8845, 0.4167, 0.9243], ["Nb", 0.1069, 0.9793, 0.7885], ["O", 0.8816, 0.3139, 0.8799], ["O", 0.0556, 0.3697, 0.8289], ["Al", 0.5975, 0.7732, 0.7676], ["O", 0.1756, 0.1301, 0.4473], ["O", 0.1336, 0.1482, 0.9805], ["O", 0.8288, 0.4769, 0.7749], ["Nb", 0.2438, 0.2007, 0.7253], ["O", 0.5101, 0.4842, 0.8307], ["O", 0.6711, 0.8282, 0.6793], ["Al", 0.3558, 0.1716, 0.8876], ["O", 0.0506, 0.3215, 0.5974], ["Nb", 0.7001, 0.5156, 0.809], ["O", 0.7658, 0.5908, 0.6888], ["O", 0.0233, 0.6504, 0.5963], ["O", 0.3461, 0.2439, 0.7691], ["O", 0.1342, 0.8468, 0.6375], ["O", 0.0051, 0.4865, 0.484], ["O", 0.1158, 0.6341, 0.9796], ["O", 0.5129, 0.6253, 0.6902], ["O", 0.2732, 0.9281, 0.7895], ["Nb", 0.1288, 0.5054, 0.8475], ["Nb", 0.0778, 0.7979, 0.5851], ["Nb", 0.3932, 0.8303, 0.8146], ["Nb", 0.5861, 0.3449, 0.8738], ["O", 0.5999, 0.6347, 0.5428], ["Al", 0.7624, 0.9496, 0.6706], ["O", 0.4435, 0.7473, 0.756], ["O", 0.019, 0.519, 0.6961], ["Al", 0.1022, 0.0377, 0.8741], ["Al", 0.4252, 0.5774, 0.8682], ["O", 0.8508, 0.5743, 0.9241], ["O", 0.9463, 0.8841, 0.5804], ["O", 0.3095, 0.3592, 0.5824], ["O", 0.4001, 0.4257, 0.6518], ["O", 0.952, 0.8137, 0.9607], ["O", 0.9025, 0.8954, 0.6911], ["O", 0.1367, 0.1258, 0.7608], ["O", 0.2949, 0.5103, 0.4997], ["Al", 0.1698, 0.493, 0.6891], ["O", 0.5869, 0.3861, 0.5686], ["O", 0.5405, 0.7508, 0.6156], ["O", 0.0196, 0.9672, 0.9117], ["Nb", 0.2898, 0.8855, 0.5175], ["O", 0.3662, 0.68, 0.8296], ["O", 0.4779, 0.2094, 0.6099], ["O", 0.7625, 0.9871, 0.6213], ["Nb", 0.4715, 0.2834, 0.6589], ["O", 0.1874, 0.3396, 0.7066], ["O", 0.7662, 0.7772, 0.4825], ["O", 0.1204, 0.7378, 0.9069], ["O", 0.4082, 0.8152, 0.5452], ["O", 0.2654, 0.4976, 0.9556], ["Al", 0.3108, 0.491, 0.6131], ["O", 0.8946, 0.8146, 0.8725], ["O", 0.2633, 0.4556, 0.8121], ["O", 0.0778, 0.1875, 0.8925], ["Al", 0.4789, 0.6945, 0.5714], ["Al", 0.3927, 0.39, 0.4874], ["O", 0.6217, 0.6025, 0.9699], ["O", 0.6297, 0.6369, 0.4476], ["Al", 0.1356, 0.2387, 0.9362], ["O", 0.132, 0.6268, 0.4485], ["Al", 0.3537, 0.9454, 0.9159], ["Nb", 0.8939, 0.8315, 0.7464], ["O", 0.8755, 0.4566, 0.5955], ["O", 0.8091, 0.0132, 0.9518], ["Nb", 0.7175, 0.4873, 0.5698], ["Al", 0.8641, 0.417, 0.4967], ["Al", 0.0333, 0.4897, 0.6013], ["O", 0.1577, 0.725, 0.5336], ["O", 0.0603, 0.4909, 0.9015], ["O", 0.3911, 0.1865, 0.6935], ["O", 0.6851, 0.443, 0.9052], ["O", 0.2623, 0.5625, 0.8826], ["Al", 0.8941, 0.0236, 0.6014], ["Al", 0.041, 0.7743, 0.8604], ["Nb", 0.7764, 0.2374, 0.676], ["Al", 0.4538, 0.3007, 0.5677], ["O", 0.6378, 0.626, 0.7743], ["O", 0.614, 0.1158, 0.9775], ["Al", 0.2782, 0.1776, 0.4925], ["Nb", 0.8743, 0.5218, 0.7206], ["O", 0.7795, 0.539, 0.5156], ["Nb", 0.0786, 0.9579, 0.6765], ["Al", 0.1686, 0.3222, 0.5638], ["O", 0.4721, 0.8326, 0.9475], ["Al", 0.4058, 0.6132, 0.729], ["O", 0.6348, 0.1517, 0.4453], ["O", 0.6299, 0.2066, 0.8975], ["O", 0.1196, 0.8987, 0.843], ["O", 0.4201, 0.8711, 0.8738], ["O", 0.2672, 0.588, 0.7106], ["Al", 0.1633, 0.5915, 0.9268], ["O", 0.3006, 0.3023, 0.4586], ["Al", 0.6019, 0.0785, 0.9245], ["O", 0.9491, 0.9065, 0.7926], ["Nb", 0.1514, 0.5765, 0.5062], ["O", 0.8577, 0.3452, 0.7061], ["Nb", 0.8281, 0.8765, 0.9189], ["O", 0.832, 0.3281, 0.5375], ["O", 0.2865, 0.8099, 0.4686], ["O", 0.9262, 0.6754, 0.7472], ["O", 0.0358, 0.1026, 0.8283], ["Al", 0.684, 0.6556, 0.4987], ["O", 0.0211, 0.3304, 0.956], ["O", 0.4551, 0.4469, 0.8998], ["O", 0.7341, 0.8398, 0.7544], ["O", 0.0811, 0.9057, 0.7343], ["O", 0.6832, 0.5712, 0.615], ["O", 0.1628, 0.1989, 0.5303], ["O", 0.0107, 0.0108, 0.4886], ["O", 0.1673, 0.4975, 0.6346], ["O", 0.7458, 0.5986, 0.8519], ["Nb", 0.6243, 0.6856, 0.6572], ["Al", 0.0612, 0.0694, 0.533], ["Nb", 0.3972, 0.3829, 0.7974], ["O", 0.4278, 0.2614, 0.8506], ["O", 0.4025, 0.2652, 0.5201], ["O", 0.4567, 0.3373, 0.9738], ["O", 0.6527, 0.9481, 0.9004], ["O", 0.4391, 0.4713, 0.7538], ["O", 0.9923, 0.0516, 0.6431], ["Al", 0.092, 0.86, 0.9385], ["O", 0.3365, 0.0348, 0.5022], ["O", 0.2795, 0.2754, 0.9197], ["Al", 0.368, 0.3945, 0.9385], ["O", 0.2344, 0.9209, 0.953], ["O", 0.6256, 0.308, 0.6776], ["Al", 0.9969, 0.2442, 0.8521], ["O", 0.8032, 0.3828, 0.9723], ["O", 0.2595, 0.0483, 0.8833], ["Al", 0.694, 0.605, 0.9078], ["O", 0.5515, 0.8644, 0.8081], ["O", 0.6742, 0.3476, 0.8255], ["O", 0.1173, 0.474, 0.5515], ["O", 0.7578, 0.0883, 0.6974], ["Al", 0.557, 0.8177, 0.9016], ["O", 0.7138, 0.7592, 0.9251], ["O", 0.8229, 0.2321, 0.6232], ["O", 0.8352, 0.3625, 0.4498], ["O", 0.194, 0.0681, 0.6877], ["O", 0.3661, 0.6016, 0.5851], ["Al", 0.9066, 0.2803, 0.5809], ["O", 0.5215, 0.4424, 0.4714]]}, "structure_after_r2scan": {"lattice_angstrom": [[11.336, 0.0, 0.0], [0.0, 11.336, 0.0], [0.0, 0.0, 33.267]], "sites_fractional": [["Ga", 0.0427, 0.0235, 0.4361], ["Ga", 0.2301, 0.2372, 0.4122], ["Ga", 0.9713, 0.478, 0.426], ["Ga", 0.2337, 0.73, 0.423], ["Ga", 0.5497, 0.0548, 0.4169], ["Ga", 0.7504, 0.2523, 0.4205], ["Ga", 0.5329, 0.5117, 0.4247], ["Ga", 0.7374, 0.7439, 0.431], ["As", 0.1119, 0.3807, 0.3802], ["As", 0.3817, 0.127, 0.3787], ["As", 0.1223, 0.8766, 0.3861], ["As", 0.3801, 0.6198, 0.3854], ["As", 0.6308, 0.3794, 0.3785], ["As", 0.8907, 0.1198, 0.3878], ["As", 0.6301, 0.8785, 0.386], ["As", 0.8721, 0.6301, 0.3862], ["Ga", 0.9949, 0.2455, 0.34], ["Ga", 0.2491, 0.9942, 0.341], ["Ga", 0.9999, 0.7515, 0.3422], ["Ga", 0.2524, 0.5027, 0.341], ["Ga", 0.5044, 0.2563, 0.3382], ["Ga", 0.7594, 0.0027, 0.3427], ["Ga", 0.4993, 0.7517, 0.3423], ["Ga", 0.7556, 0.5061, 0.3398], ["As", 0.125, 0.125, 0.2982], ["As", 0.375, 0.375, 0.2982], ["As", 0.125, 0.625, 0.2982], ["As", 0.375, 0.875, 0.2982], ["As", 0.625, 0.125, 0.2982], ["As", 0.875, 0.375, 0.2982], ["As", 0.625, 0.625, 0.2982], ["As", 0.875, 0.875, 0.2982], ["Ga", 0.0, 0.0, 0.2556], ["Ga", 0.25, 0.25, 0.2556], ["Ga", 0.0, 0.5, 0.2556], ["Ga", 0.25, 0.75, 0.2556], ["Ga", 0.5, 0.0, 0.2556], ["Ga", 0.75, 0.25, 0.2556], ["Ga", 0.5, 0.5, 0.2556], ["Ga", 0.75, 0.75, 0.2556], ["As", 0.125, 0.375, 0.213], ["As", 0.375, 0.125, 0.213], ["As", 0.125, 0.875, 0.213], ["As", 0.375, 0.625, 0.213], ["As", 0.625, 0.375, 0.213], ["As", 0.875, 0.125, 0.213], ["As", 0.625, 0.875, 0.213], ["As", 0.875, 0.625, 0.213], ["Ga", 0.0, 0.25, 0.1704], ["Ga", 0.25, 0.0, 0.1704], ["Ga", 0.0, 0.75, 0.1704], ["Ga", 0.25, 0.5, 0.1704], ["Ga", 0.5, 0.25, 0.1704], ["Ga", 0.75, 0.0, 0.1704], ["Ga", 0.5, 0.75, 0.1704], ["Ga", 0.75, 0.5, 0.1704], ["As", 0.125, 0.125, 0.1278], ["As", 0.375, 0.375, 0.1278], ["As", 0.125, 0.625, 0.1278], ["As", 0.375, 0.875, 0.1278], ["As", 0.625, 0.125, 0.1278], ["As", 0.875, 0.375, 0.1278], ["As", 0.625, 0.625, 0.1278], ["As", 0.875, 0.875, 0.1278], ["Ga", 0.9968, 0.0004, 0.0855], ["Ga", 0.2544, 0.2467, 0.0856], ["Ga", 0.9945, 0.502, 0.0864], ["Ga", 0.2518, 0.7544, 0.0838], ["Ga", 0.5015, 0.9912, 0.0831], ["Ga", 0.7509, 0.2531, 0.087], ["Ga", 0.4942, 0.5033, 0.0849], ["Ga", 0.7494, 0.7507, 0.0841], ["As", 0.1281, 0.3813, 0.0468], ["As", 0.3661, 0.1101, 0.0417], ["As", 0.1102, 0.8694, 0.0423], ["As", 0.3829, 0.6379, 0.0388], ["As", 0.6152, 0.3654, 0.0478], ["As", 0.8745, 0.1319, 0.0426], ["As", 0.6297, 0.8689, 0.0371], ["As", 0.8553, 0.6074, 0.0423], ["Ga", 0.0132, 0.2505, 0.0053], ["Ga", 0.2147, 0.0129, 0.9999], ["Ga", 0.9887, 0.7212, 0.0037], ["Ga", 0.222, 0.534, 0.007], ["Ga", 0.5079, 0.2275, 0.005], ["Ga", 0.7307, 0.0321, 0.0012], ["Ga", 0.5288, 0.7281, 0.9875], ["Ga", 0.7104, 0.4892, 0.9992], ["O", 0.942, 0.0963, 0.5657], ["O", 0.0562, 0.6421, 0.8305], ["O", 0.4476, 0.0655, 0.9198], ["O", 0.5401, 0.6548, 0.8892], ["O", 0.1485, 0.9313, 0.5532], ["Nb", 0.8804, 0.4106, 0.9249], ["Nb", 0.0981, 0.9692, 0.7896], ["O", 0.8783, 0.3057, 0.8808], ["O", 0.045, 0.3688, 0.8282], ["Al", 0.5891, 0.7695, 0.7659], ["O", 0.1729, 0.1195, 0.4457], ["O", 0.1302, 0.1443, 0.9802], ["O", 0.8138, 0.4639, 0.7727], ["Nb", 0.2311, 0.1892, 0.725], ["O", 0.5075, 0.4751, 0.8309], ["O", 0.6539, 0.8172, 0.6833], ["Al", 0.3584, 0.1628, 0.8889], ["O", 0.0377, 0.307, 0.5957], ["Nb", 0.6898, 0.5097, 0.8092], ["O", 0.7524, 0.5824, 0.6886], ["O", 0.0155, 0.6336, 0.595], ["O", 0.3346, 0.2361, 0.7685], ["O", 0.1232, 0.8326, 0.637], ["O", 0.9983, 0.4842, 0.4824], ["O", 0.1096, 0.6332, 0.9791], ["O", 0.4956, 0.6115, 0.6896], ["O", 0.2605, 0.9156, 0.7879], ["Nb", 0.1222, 0.502, 0.8473], ["Nb", 0.0699, 0.7812, 0.5845], ["Nb", 0.3847, 0.8208, 0.8139], ["Nb", 0.5837, 0.3366, 0.8746], ["O", 0.5968, 0.6236, 0.5442], ["Al", 0.7522, 0.9325, 0.6717], ["O", 0.434, 0.7386, 0.755], ["O", 0.0071, 0.5069, 0.696], ["Al", 0.1009, 0.0361, 0.8748], ["Al", 0.4197, 0.5682, 0.8679], ["O", 0.845, 0.568, 0.9253], ["O", 0.9339, 0.8599, 0.5799], ["O", 0.2981, 0.3449, 0.5805], ["O", 0.3874, 0.4038, 0.651], ["O", 0.9398, 0.818, 0.961], ["O", 0.8919, 0.8743, 0.6904], ["O", 0.1253, 0.1163, 0.7608], ["O", 0.2922, 0.5014, 0.5004], ["Al", 0.1574, 0.4801, 0.6878], ["O", 0.5776, 0.368, 0.5687], ["O", 0.5338, 0.7438, 0.6164], ["O", 0.0121, 0.9708, 0.912], ["Nb", 0.2823, 0.872, 0.5182], ["O", 0.3652, 0.6688, 0.8281], ["O", 0.4615, 0.1896, 0.6082], ["O", 0.7503, 0.9644, 0.6217], ["Nb", 0.4571, 0.2609, 0.6575], ["O", 0.1741, 0.3264, 0.7054], ["O", 0.7683, 0.7562, 0.4841], ["O", 0.1079, 0.7361, 0.9068], ["O", 0.4017, 0.8025, 0.5463], ["O", 0.2583, 0.4954, 0.9546], ["Al", 0.3007, 0.474, 0.6122], ["O", 0.8873, 0.8121, 0.8725], ["O", 0.2608, 0.4416, 0.8154], ["O", 0.0825, 0.189, 0.8907], ["Al", 0.4727, 0.6841, 0.5725], ["Al", 0.3851, 0.3795, 0.487], ["O", 0.6211, 0.5959, 0.969], ["O", 0.6226, 0.6291, 0.4476], ["Al", 0.1354, 0.2345, 0.936], ["O", 0.136, 0.6221, 0.449], ["Al", 0.3515, 0.938, 0.9163], ["Nb", 0.8886, 0.8183, 0.7473], ["O", 0.8583, 0.4463, 0.5891], ["O", 0.7759, 0.0185, 0.9474], ["Nb", 0.698, 0.4809, 0.5712], ["Al", 0.8655, 0.4051, 0.4966], ["Al", 0.0215, 0.4734, 0.5973], ["O", 0.154, 0.7137, 0.5334], ["O", 0.0538, 0.4891, 0.9006], ["O", 0.3775, 0.1667, 0.6934], ["O", 0.6814, 0.4347, 0.9067], ["O", 0.256, 0.5615, 0.8823], ["Al", 0.8818, 0.9971, 0.6007], ["Al", 0.0334, 0.7719, 0.8594], ["Nb", 0.7668, 0.2215, 0.6724], ["Al", 0.4427, 0.2848, 0.5668], ["O", 0.6303, 0.6239, 0.7752], ["O", 0.6034, 0.116, 0.9794], ["Al", 0.2688, 0.1659, 0.4919], ["Nb", 0.8606, 0.5077, 0.7193], ["O", 0.7635, 0.5123, 0.5146], ["Nb", 0.065, 0.9439, 0.6755], ["Al", 0.1561, 0.3104, 0.5616], ["O", 0.469, 0.8268, 0.9465], ["Al", 0.3924, 0.6019, 0.7297], ["O", 0.6414, 0.1525, 0.4435], ["O", 0.6258, 0.1984, 0.8982], ["O", 0.1177, 0.8963, 0.8451], ["O", 0.4108, 0.8601, 0.8729], ["O", 0.2539, 0.5731, 0.7111], ["Al", 0.156, 0.5908, 0.9265], ["O", 0.287, 0.2954, 0.4593], ["Al", 0.6106, 0.067, 0.926], ["O", 0.9517, 0.8782, 0.7961], ["Nb", 0.1469, 0.5681, 0.503], ["O", 0.8435, 0.3341, 0.7018], ["Nb", 0.8166, 0.873, 0.9175], ["O", 0.8609, 0.2907, 0.5289], ["O", 0.2886, 0.8036, 0.4686], ["O", 0.9144, 0.6623, 0.7464], ["O", 0.028, 0.0953, 0.8288], ["Al", 0.6794, 0.6374, 0.4984], ["O", 0.0207, 0.3273, 0.9551], ["O", 0.4498, 0.4383, 0.8996], ["O", 0.7298, 0.8365, 0.7559], ["O", 0.062, 0.903, 0.7346], ["O", 0.6627, 0.5554, 0.6177], ["O", 0.1524, 0.1843, 0.5297], ["O", 0.0129, 0.9916, 0.4874], ["O", 0.1565, 0.4816, 0.6333], ["O", 0.7397, 0.5878, 0.8523], ["Nb", 0.6101, 0.6752, 0.659], ["Al", 0.0557, 0.0515, 0.5324], ["Nb", 0.392, 0.3691, 0.7982], ["O", 0.4261, 0.2517, 0.8506], ["O", 0.3961, 0.2516, 0.5187], ["O", 0.4473, 0.3456, 0.9775], ["O", 0.6462, 0.9366, 0.8959], ["O", 0.4294, 0.4635, 0.7555], ["O", 0.9757, 0.036, 0.6429], ["Al", 0.0823, 0.8602, 0.9382], ["O", 0.3245, 0.0233, 0.5037], ["O", 0.2823, 0.2665, 0.9214], ["Al", 0.3628, 0.3914, 0.9392], ["O", 0.2285, 0.9153, 0.9525], ["O", 0.613, 0.2845, 0.6749], ["Al", 0.9924, 0.2403, 0.8518], ["O", 0.8041, 0.3761, 0.9737], ["O", 0.2583, 0.0433, 0.8841], ["Al", 0.6863, 0.5963, 0.9109], ["O", 0.5403, 0.8602, 0.8062], ["O", 0.6716, 0.3402, 0.8265], ["O", 0.1075, 0.4594, 0.5492], ["O", 0.7534, 0.0749, 0.696], ["Al", 0.5496, 0.8092, 0.8999], ["O", 0.7087, 0.7529, 0.9253], ["O", 0.8094, 0.2193, 0.6191], ["O", 0.8448, 0.3693, 0.4451], ["O", 0.1766, 0.0571, 0.6873], ["O", 0.3669, 0.5846, 0.587], ["Al", 0.9016, 0.2514, 0.5767], ["O", 0.5144, 0.4293, 0.4698]]}, "definitions": "The barrier for holes is the channel's valence edge less the insulator's, and that for electrons is the insulator's conduction edge less the channel's. By our own rule, the glass's valence edge passes over one filled level for every 20 anions, which in oxides usually puts it 0.2 to 0.7 eV under the highest, and with nitrogen can put it further. Its conduction edge passes over up to as many empty levels that are spread over fewer than ten atoms.", "run_times": ["r²SCAN and HSE06 on the channel's crystal in our DFT code (8 atoms): 46 s on 16 vCPUs (Intel Xeon).", "melt, quench and vibrations of the glass with PET-MAD, 6 runs (110 atoms): 2,192 to 2,591 s each on 4 vCPUs (AMD EPYC).", "r²SCAN relaxation of the glass in our DFT code, 6 runs (110 atoms): 240 to 604 s each on 16 vCPUs (AMD EPYC, Intel Xeon).", "levels of the glass in our DFT code, once with HSE06 and twice with dielectric-dependent PBE0, 6 runs (110 atoms): 267 to 481 s each on 16 vCPUs (AMD EPYC, Intel Xeon).", "melt and quench of the insulator on the channel with PET-MAD, 10 runs (239 atoms): 715 to 1,659 s each on 16 vCPUs (AMD EPYC, Intel Xeon).", "r²SCAN relaxation of the stack in our DFT code, 10 runs (239 atoms): 242 to 901 s each on 16 vCPUs (Intel Xeon)."]}